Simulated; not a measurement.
{"formula": "Cs2LiBiCl6", "space_group": "Fm-3m", "property": "refractive index and optical absorption", "method": {"name": "r²SCAN with spin–orbit coupling, by independent particles, with the shift that would give HSE06's gap without the coupling, and without excitons, local fields or phonons", "program": "dft", "known_error": "In our tests it missed 15 measured gaps of compounds of Tl, Pb or Bi by 0.4 eV on average, mostly too low, and eight refractive indices were 4% too high."}, "notes": ["Each transition is smeared by 0.1 eV, which limits how well an onset is placed.", "The remaining notes are on the crystal's structure and ground state.", "Without spin–orbit coupling, the gap in r²SCAN+rVV10 of a compound of Pb, Bi or Po can be far wider than the real one, as it is in PbTe and Bi₂Te₃.", "With spin–orbit coupling a gap in r²SCAN+rVV10 is usually too narrow, so it needn't be nearer the real one than the gap without."], "structure": {"cell": {"a": 10.498}, "sites": [["Cs", "8c", 0.25, 0.25, 0.25], ["Li", "4a", 0, 0, 0], ["Bi", "4b", 0.5, 0.5, 0.5], ["Cl", "24e", 0.2432, 0, 0]], "relaxed_in": "r²SCAN+rVV10", "starting_structure": "a calculated one from the Materials Project"}, "values": {"refractive_index_at_long_wavelengths": 1.89, "electronic_permittivity": 3.58, "refractive_index_at_589_nm": 1.96, "abbe_number": 17, "onset_of_direct_absorption_at_1_per_μm_eV": 3.88, "onset_above_band_gap_eV": 0.5, "onset_of_direct_absorption_at_10_per_μm_eV": 3.88, "direct_absorption_at_589_nm_per_μm": 0, "efficiency_of_an_ideal_solar_cell_0.5_μm_thick_by_direct_absorption_percent": 0.1}, "ground_state": {"method": "r²SCAN+rVV10", "program": "dft", "energy_above_hull_meV_per_atom": 0, "magnetic_order": "none"}, "notes_on_the_results": {"notes": ["Every transition is moved up by 0.51 eV, which without the coupling would make the least direct gap 4.92 eV, as in HSE06. The coupling narrows r²SCAN's least direct gap by 1.04 eV, to 3.37 eV, which the shift makes 3.88 eV. It narrows r²SCAN's band gap by 1.15 eV, and the same change turns the 4.53 eV in HSE06 into 3.38 eV.", "Up to 11 eV, the mean ε₂, smoothed by 0.1 eV, has peaks of 3.8 at 4.0 eV, 2.0 at 5.1 eV, 4.5 at 5.9 eV and 4.4 at 9.3 eV.", "Without the coupling, by the same functional and shift, absorption would reach 1 per μm at 4.92 eV, which is 0.39 eV above its band gap of 4.53 eV; the index at 589 nm would be 1.91; the Abbe number would be 24.6; a film's efficiency would be 0.0%."]}, "run_times": {"this_property": ["r²SCAN single point, 2 runs (10 atoms): 4 s (3×3×3 k-mesh) and 6 s (5×5×5 k-mesh) on 4 vCPUs (AMD EPYC).", "r²SCAN single point with band energies, 2 runs (10 atoms, 3×3×3 k-mesh): 6 s (bands at 6 k-points) and 8 s (bands at 22 k-points) on 4 vCPUs (AMD EPYC).", "HSE06 single point with band energies (10 atoms, 16 k-points, bands at 2 k-points): 14 s on 16 vCPUs (Intel Xeon).", "r²SCAN+SOC single point with band energies (10 atoms, 3×3×3 k-mesh, with a search for the band edges over many further k-points): 6 s on 16 vCPUs (Intel Xeon).", "r²SCAN+SOC single point with independent-particle optics (10 atoms, 4×4×4 k-mesh, 24×24×24 k-mesh for the optics, 182 bands): 5.1 min on 16 vCPUs (AMD EPYC).", "r²SCAN single point with independent-particle optics (10 atoms, 4×4×4 k-mesh, 24×24×24 k-mesh for the optics, 91 bands): 42 s on 16 vCPUs (Intel Xeon).", "r²SCAN single point with independent-particle optics (10 atoms, 4×4×4 k-mesh, 91 bands, k·p interpolation between the k-points): 24 s on 4 vCPUs (Intel Xeon).", "Together these used 1.7 vCPU-hours."]}}